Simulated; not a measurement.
{"formula": "Ba2Sr2P2O", "space_group": "I4/mmm", "property": "Seebeck coefficient against doping and temperature", "of": {"carriers": "electrons"}, "method": {"name": "Boltzmann equation at a constant relaxation time, on HSE06's bands with spin–orbit coupling, as our own script fitted them to its levels and r²SCAN's", "program": "The DFT code and BoltzTraP2 26.3.1", "known_error": "In our tests on 16 doped crystals with gaps under 1 eV in r²SCAN, it missed 66 measured coefficients by 20 μV/K in the median, and nine in ten by under 70. Our checks add no k-points between the lines that a note describes, so a value can occasionally be off by several times what they show, above all where many bands cross near an edge, as in a supercell."}, "notes": ["Each mass is that of one parabolic band with as many electrons and the same conductivity or Seebeck coefficient.", "The values without an axis are for grains of all orientations side by side.", "While one sign of carrier conducts, the coefficient depends on how the relaxation time changes with energy, and not on its length. The second set of values has scattering in proportion to the density of states, which in doped crystals missed measurements by more, nearly always falling short, and sometimes had the wrong sign.", "The highest power factor is sought among the dopings of 10¹⁷ to 10²¹ per cm³ that give the coefficient the carriers' own sign, and leave the Fermi level within 0.5 eV of the gap.", "Doping only moves the Fermi level in the static crystal's bands, which is crude at 10²¹ per cm³. Phonon drag and polarons are left out, and whether the crystal can be so doped or so heated isn't calculated."], "caution": "Some of these results are doubtful; see the notes after them.", "structure": {"cell": {"a": 4.855, "c": 16.71}, "sites": [["Ba", "4e", 0, 0, 0.1734], ["Sr", "4c", 0, 0.5, 0], ["P", "4e", 0, 0, 0.3697], ["O", "2a", 0, 0, 0]], "relaxed_in": "r²SCAN+rVV10", "starting_structure": "a calculated one, made by putting other elements into a structure from the Materials Project or the Crystallography Open Database and relaxing it with the learned potential PET-OMat"}, "values": {"net_doping_per_cm3": [1e+18, 1e+19, 1e+20, 1e+21], "seebeck_coefficient_microvolt_per_K": {"300 K": [-355, -171, -51, null], "600 K": [-449, -256, -98, null], "900 K": [-506, -311, -138, null]}, "seebeck_coefficient_with_scattering_by_density_of_states_microvolt_per_K": {"300 K": [-305, -126, -22, null], "600 K": [-392, -200, -48, null], "900 K": [-443, -248, -78, null]}, "seebeck_coefficient_by_axis_microvolt_per_K": {"a": {"300 K": [-355, -170, -52, null], "600 K": [-450, -257, -101, null], "900 K": [-508, -314, -142, null]}, "c": {"300 K": [-357, -172, -47, null], "600 K": [-444, -250, -77, null], "900 K": [-485, -288, -97, null]}}, "conductivity_over_relaxation_time_1e18_per_ohm_m_s": {"300 K": [0.094, 0.92, 7.6, null], "600 K": [0.086, 0.84, 7.2, null], "900 K": [0.077, 0.76, 6.7, null]}, "conductivity_over_relaxation_time_by_axis_1e18_per_ohm_m_s": {"a": {"300 K": [0.13, 1.2, 10, null], "600 K": [0.12, 1.1, 9.8, null], "900 K": [0.1, 1.0, 9.2, null]}, "c": {"300 K": [0.029, 0.29, 2.4, null], "600 K": [0.026, 0.26, 2.1, null], "900 K": [0.023, 0.22, 1.7, null]}}, "undoped_seebeck_coefficient_microvolt_per_K": {"600 K": -274, "900 K": -268}, "undoped_seebeck_coefficient_with_scattering_by_density_of_states_microvolt_per_K": {"600 K": -666, "900 K": -552}, "undoped_seebeck_coefficient_by_axis_microvolt_per_K": {"a": {"600 K": -266, "900 K": -267}, "c": {"600 K": -347, "900 K": -272}}, "undoped_conductivity_over_relaxation_time_1e18_per_ohm_m_s": {"600 K": 3.2e-05, "900 K": 0.0031}, "undoped_conductivity_over_relaxation_time_by_axis_1e18_per_ohm_m_s": {"a": {"600 K": 4.4e-05, "900 K": 0.0042}, "c": {"600 K": 9.6e-06, "900 K": 0.00088}}, "undoped_carriers_of_each_sign_per_cm3": {"600 K": 240000000000000.0, "900 K": 2.7e+16}, "fermi_level_above_the_conduction_band_bottom_eV": {"300 K": [-0.04, 0.03, 0.2, null], "600 K": [-0.14, -0.01, 0.18, null], "900 K": [-0.27, -0.08, 0.16, null]}, "conductivity_mass_in_electron_masses": {"300 K": [0.3, 0.31, 0.37, null], "600 K": [0.33, 0.34, 0.39, null], "900 K": [0.37, 0.37, 0.42, null]}, "seebeck_mass_in_electron_masses": {"300 K": [0.34, 0.34, 0.37, null], "600 K": [0.35, 0.36, 0.38, null], "900 K": [0.37, 0.37, 0.39, null]}, "highest_power_factor_over_relaxation_time_1e10_W_per_m_K2_s": {"300 K": 2.8, "600 K": 7.4, "900 K": 13}, "doping_at_that_power_factor_per_cm3": {"300 K": 2e+19, "600 K": 5e+19, "900 K": 9e+19}, "seebeck_coefficient_at_that_power_factor_microvolt_per_K": {"300 K": -137, "600 K": -138, "900 K": -146}, "gap_of_these_bands_eV": 1.19}, "ground_state": {"method": "r²SCAN+rVV10", "program": "dft", "energy_above_hull_meV_per_atom": 0, "magnetic_order": "none"}, "notes_on_the_results": {"notes": ["The bands are r²SCAN's, corrected by a fit to HSE06's own levels at 42 k-points. Near the edges the fit misses a point that is left out of it by about 3 meV, on average.", "The bands have a gap of 1.19 eV, against a gap of 0.87 eV in r²SCAN with spin–orbit coupling.", "Within 0.3 eV of their bottom, the conduction bands have minima at the zone-boundary point k = (0, 0, 1) (one valley). Here k is in the reciprocal axes of the conventional cell. Valleys with a barrier of under 15 meV between them count as one. Where two bands cross, the interpolation can make the crossing look like a valley.", "The sums count the calculated bands' states within 1.2 eV of the band edges, with BoltzTraP2's limit on the Fermi function's argument (fd._FD_XMAX) set to 60. For the second set, our script finds the mean squared velocity at each energy in bins of 0.005 meV, on up to eight randomly shifted k-meshes.", "BoltzTraP2 interpolated the bands from 185 k-points that symmetry leaves distinct, and misses further points near the edges by about 3 meV. The crystal's lattice planes lie up to 8.4 Å apart, so each k-point near a band edge was put on a line of 12 across the zone, at right angles to those planes. As a check, the sums were repeated with lines of half as many, and with a Fourier series that is smoother from one line to the next, each time with other random shifts. That changes the given tables of Seebeck coefficients and conductivities by 3% or less, with a coefficient's size taken as at least 86 μV/K and at most 500.", "The undoped values hang on the gap, and the coefficient above all on the assumption that electrons and holes have the same relaxation time. At 600 and 900 K they hold only for a perfect crystal, since a real one's defects can outnumber so few carriers. At 300 K so few carriers cross the gap that they aren't given.", "A null Seebeck coefficient at one doping is where the Fermi level would lie over 0.5 eV beyond the gap, which wasn't calculated.", "The remaining notes are on the crystal's structure and ground state.", "At its size, the gap in r²SCAN+rVV10 is typically 20 to 40% too narrow, by our tests, and can be under half the real one."]}, "run_times": {"this_property": ["r²SCAN single point, 2 runs (7 atoms): 6 s (75 k-points) and 12 s (243 k-points) on 4 vCPUs (AMD EPYC).", "r²SCAN single point with band energies, 2 runs (7 atoms, 75 k-points): 7 s (bands at 3 k-points) and 12 s (bands at 39 k-points) on 4 vCPUs (AMD EPYC).", "r²SCAN+SOC single point with band energies, 3 runs (7 atoms, 75 k-points): from 7 s (bands at 23 k-points) to 12 s (bands at 51 k-points) on 16 vCPUs (AMD EPYC), summing to 29 s.", "r²SCAN+SOC single point with band energies, 2 runs (7 atoms, 75 k-points): 13 s (bands at 12 k-points) and 15 s (bands at 9 k-points) on 4 vCPUs (AMD EPYC).", "Gaussian-process model of a hybrid's correction to the bands, 3 runs: 1 s each on 4 vCPUs (Intel Xeon), summing to 3 s.", "HSE06+SOC single point with band energies, 2 runs (7 atoms, 75 k-points, light settings): 64 s (bands at 18 k-points) and 64 s (bands at 12 k-points) on 16 vCPUs (AMD EPYC).", "r²SCAN+SOC single point with band energies (7 atoms, 75 k-points, bands at 110 k-points): 15 s on 16 vCPUs (Intel Xeon).", "BoltzTraP2, band interpolation and Boltzmann transport, 3 runs (7 atoms, 7 bands): from 9 s (129 irreducible k-points) to 14 s (185 irreducible k-points) on 4 vCPUs (AMD EPYC), summing to 33 s.", "BoltzTraP2, band interpolation and search for valleys (7 atoms, 7 bands, 81 irreducible k-points): 3 s on 4 vCPUs (AMD EPYC).", "Together these used 53 vCPU-minutes."]}}